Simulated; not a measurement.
{"formula": "K2MnSb2Se6", "space_group": "C2/m", "property": "Bader charges", "method": {"name": "r²SCAN+rVV10, with Bader's analysis of the density", "program": "our DFT code", "known_error": "In our tests on over 100 crystals, our DFT code's and VASP's mean charges of an element differed by 0.01 e in the median, and by about 0.3 e at most, in perchlorates, where our DFT code's match a calculation with all the electrons."}, "notes": ["A Bader charge is not an oxidation state: in a salt it's usually smaller, and in an alloy it also counts how the atoms share the space.", "Our own script averages the atoms' charges, and gives any maximum of the density on a bond between two like atoms of a non-metal or metalloid to those atoms.", "Electrons between the atoms, as in an electride, count as an atom's unless the density has a maximum there.", "The values leave out spin–orbit coupling.", "The remaining notes are on the crystal's structure and ground state.", "Without a U, r²SCAN+rVV10 can turn an insulating sulfide or selenide with moments into a metal, as r²SCAN did GaV₄S₈ in our tests, though most such metals had no gap in HSE06 either.", "r²SCAN+rVV10 can give a metal moments that are too large, or that the real one lacks, and can choose the wrong order."], "caution": "The crystal's structure or ground state is in some doubt; see the notes after the results.", "values": {"mean_charges_e": {"K": 0.8, "Mn": 1.21, "Sb": 1.1, "Se": -0.84}, "mean_basin_volumes_Å3": {"K": 22.5, "Mn": 11.3, "Sb": 20.9, "Se": 34.9}}, "structure": {"cell": {"a": 6.826, "b": 11.818, "c": 8.178, "beta": 107.27}, "sites": [["K", "4g", 0, 0.1718, 0], ["Mn", "2c", 0, 0, 0.5], ["Sb", "4h", 0, 0.3284, 0.5], ["Se", "4i", 0.2306, 0, 0.3115], ["Se", "8j", 0.2307, 0.1562, 0.7001]], "relaxed_in": "r²SCAN+rVV10", "starting_structure": "a calculated one from the Alexandria database"}, "ground_state": {"method": "r²SCAN+rVV10", "program": "our DFT code", "energy_above_hull_meV_per_atom": 65, "magnetic_order": "ferromagnetic", "kind_of_order_is_decided_in_this_method": false}, "notes_on_the_results": {"notes": ["The basins leave out 2% of the cell, where the density is under 0.001 electrons per bohr³.", "The remaining notes are on the crystal's structure and ground state.", "The magnetic order is undecided, since the lowest states are too close to rank with confidence."]}, "run_times": {"this_property": ["Our DFT code, r²SCAN+rVV10 single point with Bader charges (11 atoms, 288 k-points, spin-polarised): 53 s on 16 vCPUs (AMD EPYC)."]}}